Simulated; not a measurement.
{"formula": "HfSe2S", "space_group": "P2_1/m", "property": "surface energy and band edges", "of": {"face": "(1 0 -1)", "termination": "S, with 2 Se at 0.29 Å beneath it as cut"}, "method": {"name": "r²SCAN+rVV10 on a slab, with HSE06 for the band edges that are marked so", "program": "dft", "known_error": "In our tests on ten faces, ionisation energies were on average 0.4 eV off in HSE06 and 0.8 in r²SCAN, and up to 1.1 and 1.7 too low (MgO), and seven faces' affinities 0.3 and 0.4 eV off on average, and up to 0.9 and 1.2; the surface energy is untested."}, "notes": ["The band edges are the crystal's own, and leave out the face's states in the gap.", "Layers, chains or molecules can stay where the learned potential left them, with forces under the limit, so the outer atoms' moves are unsure.", "The cut breaks 5.4 Hf–S (2.79 Å) bonds per nm², for the two new faces together.", "The slab is bare and stoichiometric. A learned potential (PET-OMat) chose its cut and starting positions, from which r²SCAN+rVV10 relaxed it, with its middle held. A reconstruction may have been missed.", "The values leave out spin–orbit coupling."], "caution": "The crystal's structure or ground state is in some doubt; see the notes after the results.", "values": {"surface_energy_J_per_m2": 0.31, "ionisation_energy_eV": 5.46, "electron_affinity_eV": 4.87, "ionisation_energy_hse06_eV": 5.7, "electron_affinity_hse06_eV": 4.63, "gap_at_face_eV": 0.41, "filled_surface_states_above_valence_top_eV": 0.19, "tensile_surface_stress_averaged_over_directions_N_per_m": 0.0, "outer_atoms_move_out_from_slab_middle_A": {"S": -0.09}}, "structure": {"cell": {"a": 5.252, "b": 3.671, "c": 9.333, "beta": 97.67}, "sites": [["Hf", "2e", 0.2165, 0.25, 0.3534], ["Se", "2e", 0.0535, 0.25, 0.8219], ["Se", "2e", 0.6078, 0.25, 0.8287], ["S", "2e", 0.7377, 0.25, 0.4511]], "relaxed_in": "r²SCAN+rVV10", "starting_structure": "a calculated one from the Open Quantum Materials Database", "slab": {"atoms": 40, "thickness_A": 24.1, "surface_cell": {"a": 3.67, "b": 10.08, "gamma": 90.0}}}, "ground_state": {"method": "r²SCAN+rVV10", "program": "dft", "energy_above_hull_meV_per_atom": 0, "magnetic_order": "none"}, "notes_on_the_results": {"notes": ["The remaining notes are on the crystal's structure and ground state.", "At its size, the gap in r²SCAN+rVV10 is typically 20 to 40% too narrow, by our tests, and can be under half the real one."]}, "run_times": {"this_property": ["The learned potential PET-OMat, first guess at the structure, which DFT may not use (8 atoms): 9 s on 4 vCPUs (AMD EPYC).", "The learned potential PET-OMat, screening and relaxations of candidate slabs, 3 runs (at most 128 atoms): from 23 s (1 face) to 1.9 min (14 faces) on 16 vCPUs (Intel Xeon), summing to 2.8 min.", "r²SCAN+rVV10 relaxation in a fixed cell, 2 runs (cell with vacuum): 50 s (16 atoms, 30 k-points, 4 steps) and 67 s (24 atoms, 18 k-points, 5 steps) on 4 vCPUs (Intel Xeon).", "r²SCAN+rVV10 relaxation in a fixed cell (24 atoms, 18 k-points, cell with vacuum, 6 steps): 4 s on one H100 GPU.", "r²SCAN+rVV10 single point, 6 runs: from 11 s (8 atoms, 168 k-points) to 66 s (24 atoms, 32 k-points, cell with vacuum) on 4 vCPUs, summing to 2.9 min.", "r²SCAN+rVV10 relaxation in a fixed cell, 5 runs (cell with vacuum): from 22 s (24 atoms, 30 k-points, 2 steps) to 60 s (40 atoms, 18 k-points, 5 steps) on 16 vCPUs, summing to 3.6 min.", "r²SCAN+rVV10 single point, 5 runs (cell with vacuum): from 26 s (24 atoms, 48 k-points) to 58 s (40 atoms, 24 k-points) on 16 vCPUs (Intel Xeon), summing to 3.8 min.", "r²SCAN+rVV10 single point, 4 runs (cell with vacuum): from 23 s (16 atoms, 20 k-points) to 54 s (24 atoms, 10 k-points) on 4 vCPUs (Intel Xeon), summing to 2.8 min.", "r²SCAN+rVV10 single point with band energies, 4 runs (cell with vacuum): from 46 s (24 atoms, 48 k-points, bands at 33 k-points) to 2.2 min (32 atoms, 32 k-points, bands at 21 k-points) on 16 vCPUs (Intel Xeon), summing to 6.0 min.", "r²SCAN+rVV10 single point with band energies, 2 runs (8 atoms, bands at 1 k-point): 11 s (80 k-points) and 15 s (120 k-points) on 4 vCPUs (Intel Xeon).", "HSE06 single point with band energies (8 atoms, 80 k-points, bands at 2 k-points): 19 s on 16 vCPUs (AMD EPYC).", "HSE06 single point, 4 runs (cell with vacuum): from 48 s (16 atoms, 20 k-points) to 2.1 min (24 atoms, 10 k-points) on 16 vCPUs (Intel Xeon), summing to 6.6 min.", "Together these used 6.7 vCPU-hours and 4 s of an H100.", "These runs were for 4 cuts of its faces together."]}}